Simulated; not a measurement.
{"property": "how strain changes a hop's barrier", "host": "silicon", "formula": "Si", "defect": "an interstitial W", "symbol": "W_i", "method": "Plane-wave PAW DFT, in a supercell of 256 sites with one k-point away from Γ, Gaussian smearing of 0.01 eV and no symmetry, at 0 K and without vibrations, dispersion or spin–orbit coupling. The starts are the lowest form and the highest saddle of the lowest path for long-range travel that a search with elastic bands had found in r²SCAN, without strain and with an older build. r²SCAN relaxed the atoms to 0.005 eV/Å without strain, and to 0.01 at each strain of the series. The saddle, to twice those forces, came from a minimum-mode search that tested its curvature and order once but not its ends, and was mostly followed by relaxations across that mode and our own Newton steps along it. HSE06 and PBEsol each moved the atoms again, without strain. Each method has its own lattice and elastic constants, and its cutoff's middle is 450 eV in r²SCAN, 390 eV in HSE06 and 390 eV in PBEsol. Each relaxed cell was searched for lower electronic states, with an open shell's net spin held. A strained one starts from the unstrained structure and magnetic order, so another form may come lower under strain. Dipoles come from the stress less the perfect supercell's, averaged over the defect's own symmetry.", "known_error": "This kind missed its check against measurements. The main methods missed five measured migration volumes, all small, by 93% of their mean size on average. Only one was in a host with a gap, germanium, where r²SCAN has the right sign but over twice the size. No saddle's anisotropy was checked. A migration volume can depend on the supercell's size, mostly in oxides and Ge. In r²SCAN a larger supercell changed 13 of 77 migration volumes by over 10% and 0.5 Å³, with a median of 19% among those. Ten of them were among the 32 in oxides, and two among the five in Ge.", "definitions": "Strain and stress are positive in tension. The conventional cell's a lies along x and its b in the plane of x and y, and tensors are listed as xx, yy, zz, yz, xz and xy. The elastic dipole is minus the formation energy's slope in the strain, with the atoms' chemical potentials fixed. The relaxation volume is that energy's slope in the pressure, where 1 Å³ is 6.24 meV/GPa. It's the crystal's change of volume at a fixed number of sites. An atom's listed neighbours are only its nearest, and may leave out bonds that are over about a tenth longer. The barrier is the saddle's energy over the lowest form's, which needn't lie beside it, and leaves out the defect's formation. The migration dipole is the saddle's less the mean over the lowest form's orientations, and a positive migration volume means that pressure raises the barrier. Under biaxial strain the crystal is a film on the named plane with a free face, and under uniaxial stress a bar along the named direction with free sides, both by linear elasticity. Slopes are for the printed orientation under each equivalent plane or direction. The series takes at each sign the one that lowers the energy most, as if the defect could turn, and does so for the form and the saddle separately, so it gives the easiest copy of this hop, which needn't be enough for long-range travel. The barrier's slopes hold only while a strain splits the lowest form's orientations by less than kT.", "notes": ["By the search, a change of spin on the way could lower the barrier.", "This charge needn't be the stable one at a given Fermi level.", "In r²SCAN the search for lower electronic states lowered the saddle by 0.24 eV, and the values are for that lower state."], "host_crystal": {"space_group": "Fd-3m", "a_b_c_Å": {"r²SCAN": [5.444, 5.444, 5.444], "HSE06": [5.439, 5.439, 5.439], "PBEsol": [5.432, 5.432, 5.432]}, "volume_per_atom_Å3": {"r²SCAN": 20.17, "HSE06": 20.11, "PBEsol": 20.04}, "bulk_modulus_GPa": {"r²SCAN": 97, "HSE06": 98, "PBEsol": 94}, "elastic_constants_in_r²SCAN_GPa": {"C11": 168, "C12": 61, "C44": 81}, "band_gap_eV": {"r²SCAN": 0.77, "HSE06": 1.14, "PBEsol": 0.47}, "gap_under_pressure_meV_per_GPa": {"r²SCAN": -17.7, "HSE06": -17.8, "PBEsol": -18.8}}, "lowest_form": {"charge": 0, "net_spin_μB": 0, "structure_in_r²SCAN": {"point_group_within_0.04_Å": "-43m", "in_words": "One W lies between the sites, with 4 Si at 2.44 Å and 6 Si at 2.75 Å.", "nearest_atoms_Å": ["W 0.00 0.00 0.00", "Si -1.41 -1.41 1.41", "Si 1.41 1.41 1.41", "Si 1.41 -1.41 -1.41", "Si -1.41 1.41 -1.41", "Si 0.00 0.00 -2.75", "Si 0.00 -2.75 0.00", "Si 2.75 0.00 0.00", "Si -2.75 0.00 0.00", "Si 0.00 2.75 0.00", "Si 0.00 0.00 2.75"]}, "Bader_charges_and_volumes_in_r²SCAN": "W +0.12 e and 18.3 Å³", "elastic_dipole_eV": {"r²SCAN": [1.4, 1.4, 1.4, 0.0, 0.0, 0.0], "HSE06": [1.5, 1.5, 1.5, 0.0, 0.0, 0.0], "PBEsol": [0.6, 0.6, 0.6, 0.0, 0.0, 0.0]}, "relaxation_volume_Å3": {"r²SCAN": 2.4, "HSE06": 2.4, "PBEsol": 1.0}}, "saddle": {"charge": 0, "net_spin_μB": 2, "structure_in_r²SCAN": {"point_group_within_0.04_Å": "2/m", "in_words": "One W lies between the sites, with 6 Si at 2.42 to 2.48 Å. The largest moments, in μB, are 1.32 on W.", "nearest_atoms_Å": ["W 0.00 0.00 0.00", "Si 0.79 2.21 -0.59", "Si -0.79 0.59 -2.21", "Si 0.79 -0.59 2.21", "Si -0.79 -2.21 0.59", "Si 2.27 0.71 0.71", "Si -2.27 -0.71 -0.71"]}, "elastic_dipole_eV": {"r²SCAN": [12.7, 10.5, 10.5, 3.2, 0.7, 0.7], "HSE06": [12.9, 10.5, 10.5, 3.3, 0.9, 0.9], "PBEsol": [11.0, 9.3, 9.3, 2.7, 0.3, 0.3]}, "relaxation_volume_Å3": {"r²SCAN": 18.6, "HSE06": 18.5, "PBEsol": 16.9}}, "hop": {"largest_moves_between_its_ends": "W by (1.4, -1.4, -1.4) Å", "barrier_eV": {"r²SCAN": 2.29, "HSE06": 2.26, "PBEsol": 2.49}, "migration_dipole_eV": {"r²SCAN": [11.2, 9.1, 9.1, 3.2, 0.7, 0.7], "HSE06": [11.5, 9.0, 9.0, 3.3, 0.9, 0.9], "PBEsol": [10.4, 8.8, 8.8, 2.7, 0.3, 0.3]}, "migration_volume_Å3": {"r²SCAN": 16.2, "HSE06": 16.1, "PBEsol": 15.9}, "slopes_of_the_barrier": {"meV_per_%_of_biaxial_strain": {"(0 0 1), (0 1 0)": {"r²SCAN": -137, "HSE06": -138, "PBEsol": -122}, "(1 0 0)": {"r²SCAN": -99, "HSE06": -95, "PBEsol": -92}}, "meV_per_%_of_strain_under_uniaxial_stress": {"[1 1 0], [1 0 1]": {"r²SCAN": -71, "HSE06": -74, "PBEsol": -60}, "[1 -1 0], [1 0 -1]": {"r²SCAN": -57, "HSE06": -55, "PBEsol": -54}, "[0 1 1]": {"r²SCAN": -80, "HSE06": -79, "PBEsol": -72}, "[0 1 -1]": {"r²SCAN": -12, "HSE06": -9, "PBEsol": -14}}}, "classical_rates_with_an_assumed_prefactor_of_1e13_per_s": {"at_400_°C": {"log10_of_hops_per_s": {"r²SCAN": -4.1, "HSE06": -3.9, "PBEsol": -5.7}, "factor_at_1_GPa_of_pressure": {"r²SCAN": 0.18, "HSE06": 0.18, "PBEsol": 0.18}, "range_of_the_methods_in_decades": 1.7}, "at_1000_°C": {"log10_of_hops_per_s": {"r²SCAN": 3.9, "HSE06": 4.0, "PBEsol": 3.1}, "factor_at_1_GPa_of_pressure": {"r²SCAN": 0.4, "HSE06": 0.4, "PBEsol": 0.4}, "range_of_the_methods_in_decades": 0.9}}}, "agreement_of_the_methods": "Each of the defect's volumes and slopes has 3 methods. Of the 9 that aren't close to zero, they agree on every sign, and their range is a median 10% of the largest size.", "series_in_r²SCAN": {"hydrostatic_pressure": {"volume_change_%": [-1.5, 0.0, 1.5], "pressure_GPa": [1.5, 0.0, -1.4], "lowest_form": {"change_in_formation_energy_meV": [24, 0, -20], "mean_distance_from_W_to_its_4_nearest_Si_Å": [2.435, 2.441, 2.446]}, "saddle": {"change_in_formation_energy_meV": [171, 0, -165], "mean_distance_from_W_to_its_6_nearest_Si_Å": [2.433, 2.44, 2.447]}, "barrier_eV": [2.435, 2.287, 2.141]}, "biaxial_strain_on_(0 0 1)_unless_another_is_named": {"strain_%": [-2.0, -1.0, 0.0, 1.0, 2.0], "stress_GPa": [-3.91, -1.9, 0.0, 1.78, 3.46], "volume_change_per_unit_strain": 1.27, "lowest_form": {"change_in_formation_energy_meV": [43, 20, 0, -16, -30], "mean_distance_from_W_to_its_4_nearest_Si_Å": [2.431, 2.436, 2.441, 2.446, 2.45]}, "saddle": {"plane": ["(1 0 0)", "(1 0 0)", null, "(0 0 1)", "(0 0 1)"], "change_in_formation_energy_meV": [200, 109, 0, -162, -338], "mean_distance_from_W_to_its_6_nearest_Si_Å": [2.432, 2.436, 2.44, 2.448, 2.456]}, "barrier_eV": [2.444, 2.376, 2.287, 2.141, 1.979]}, "uniaxial_stress_along_[1 1 0]_unless_another_is_named": {"strain_%": [-1.0, 0.0, 1.0], "stress_GPa": [-1.76, 0.0, 1.69], "volume_change_per_unit_strain": 0.59, "lowest_form": {"change_in_formation_energy_meV": [6, 0, -11], "mean_distance_from_W_to_its_4_nearest_Si_Å": [2.438, 2.441, 2.443]}, "saddle": {"direction": ["[0 1 -1]", null, "[0 1 1]"], "change_in_formation_energy_meV": [20, 0, -98], "mean_distance_from_W_to_its_6_nearest_Si_Å": [2.437, 2.44, 2.441]}, "barrier_eV": [2.302, 2.287, 2.2]}}, "run_times": ["r²SCAN relaxation and search for lower states of the perfect supercell, in the DFT code (256 atoms): 158 s on 16 vCPUs (AMD EPYC).", "r²SCAN relaxation and search for lower states, in the DFT code (257 atoms): 386 s on 16 vCPUs (AMD EPYC).", "r²SCAN relaxations and searches for lower states under strain of the perfect supercell, in the DFT code, 6 runs (256 atoms): 170 to 336 s each on 16 vCPUs (AMD EPYC).", "r²SCAN relaxations and searches for lower states under strain, in the DFT code (257 atoms): 3,005 s on 16 vCPUs (AMD EPYC).", "r²SCAN saddle search and search for lower states, in the DFT code (257 atoms): 6,161 s on 16 vCPUs (Intel Xeon).", "r²SCAN saddle searches and searches for lower states under strain, in the DFT code (257 atoms): 3,579 s on 16 vCPUs (Intel Xeon).", "HSE06 relaxation and search for lower states of the perfect supercell, in the DFT code (256 atoms): 30 s on one H200.", "HSE06 relaxation and search for lower states, in the DFT code (257 atoms): 44 s on one H200.", "HSE06 saddle search and search for lower states, in the DFT code (257 atoms): 61 s on one H200.", "PBEsol relaxation and search for lower states of the perfect supercell, in the DFT code (256 atoms): 60 s on 16 vCPUs (AMD EPYC).", "PBEsol relaxation and search for lower states, in the DFT code (257 atoms): 117 s on 16 vCPUs (AMD EPYC).", "PBEsol saddle search and search for lower states, in the DFT code (257 atoms): 204 s on 16 vCPUs (AMD EPYC)."]}